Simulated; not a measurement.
{"formula": "AgHgVO4", "space_group": "C2", "property": "Seebeck coefficient against doping and temperature", "of": {"carriers": "holes"}, "method": {"name": "Boltzmann equation at a constant relaxation time, on r²SCAN's bands with spin–orbit coupling", "program": "The DFT code and BoltzTraP2 26.3.1", "known_error": "In our only tests with gaps over 1 eV in r²SCAN, on three oxides and TiCoSb, whose gaps reach 2.2 eV, it fell short of all 14 measured coefficients, typically by a third."}, "notes": ["BoltzTraP2 interpolated the bands from 232 k-points that symmetry leaves distinct, and misses further points near the edges by about 1 meV.", "Each mass is that of one parabolic band with as many holes and the same conductivity or Seebeck coefficient.", "While one sign of carrier conducts, the coefficient depends on how the relaxation time changes with energy, and not on its length. The second set of values has scattering in proportion to the density of states, which in doped crystals missed measurements by more, nearly always falling short, and sometimes had the wrong sign.", "Doping only moves the Fermi level in the static crystal's bands, which is crude at 10²¹ per cm³. Phonon drag and polarons are left out, and whether the crystal can be so doped or so heated isn't calculated.", "The remaining notes are on the crystal's structure and ground state.", "A real form can lie above another if it is made at high pressure or temperature. DFT can also misrank two forms, as r²SCAN puts rutile above anatase, and hcp Co above bcc.", "r²SCAN puts Cu's and Ag's filled d levels too high, so such a compound's gap is typically 0.8 to 1.5 eV too narrow, and can close."], "caution": "Some of these results are doubtful; see the notes after them.", "structure": {"cell": {"a": 10.321, "b": 5.438, "c": 7.158, "beta": 98.43}, "sites": [["Ag", "4c", 0.1331, 0, 0.2173], ["Hg", "2a", 0, 0.5253, 0], ["Hg", "2b", 0, 0.4858, 0.5], ["V", "4c", 0.187, 0.9894, 0.7283], ["O", "4c", 0.1355, 0.1364, 0.5239], ["O", "4c", 0.117, 0.1157, 0.9029], ["O", "4c", 0.1379, 0.5419, 0.2328], ["O", "4c", 0.1434, 0.6827, 0.7146]], "relaxed_in": "r²SCAN", "starting_structure": "a measured one from the Crystallography Open Database"}, "values": {"net_doping_per_cm3": [1e+18, 1e+19, 1e+20, 1e+21], "seebeck_coefficient_microvolt_per_K": {"300 K": [669, 471, 275, 96], "600 K": [741, 542, 344, 152], "900 K": [778, 580, 382, 186]}, "seebeck_coefficient_with_scattering_by_density_of_states_microvolt_per_K": {"300 K": [622, 425, 234, 72], "600 K": [703, 505, 308, 118], "900 K": [739, 543, 345, 149]}, "seebeck_coefficient_by_axis_microvolt_per_K": {"best conducting": {"300 K": [674, 476, 280, 101], "600 K": [746, 548, 350, 157], "900 K": [780, 583, 384, 187]}, "second": {"300 K": [656, 458, 261, 73], "600 K": [719, 520, 322, 130], "900 K": [765, 568, 370, 179]}, "third": {"300 K": [691, 494, 307, 149], "600 K": [780, 582, 384, 182], "900 K": [800, 604, 405, 203]}}, "conductivity_over_relaxation_time_1e18_per_ohm_m_s": {"300 K": [0.012, 0.12, 1.2, 11], "600 K": [0.01, 0.1, 1.0, 9.4], "900 K": [0.0086, 0.086, 0.85, 7.8]}, "conductivity_over_relaxation_time_by_axis_1e18_per_ohm_m_s": {"best conducting": {"300 K": [0.025, 0.25, 2.5, 23], "600 K": [0.022, 0.22, 2.2, 21], "900 K": [0.019, 0.19, 1.9, 17]}, "second": {"300 K": [0.01, 0.1, 1.0, 8.0], "600 K": [0.0077, 0.077, 0.76, 6.2], "900 K": [0.0058, 0.058, 0.57, 5.0]}, "third": {"300 K": [0.001, 0.01, 0.1, 1.3], "600 K": [0.0012, 0.012, 0.12, 1.3], "900 K": [0.0012, 0.012, 0.12, 1.2]}}, "undoped_seebeck_coefficient_microvolt_per_K": {"900 K": -116}, "undoped_seebeck_coefficient_with_scattering_by_density_of_states_microvolt_per_K": {"900 K": -565}, "undoped_seebeck_coefficient_by_axis_microvolt_per_K": {"best conducting": {"900 K": -54}, "second": {"900 K": -101}, "third": {"900 K": -578}}, "undoped_conductivity_over_relaxation_time_1e18_per_ohm_m_s": {"900 K": 0.00035}, "undoped_conductivity_over_relaxation_time_by_axis_1e18_per_ohm_m_s": {"best conducting": {"900 K": 0.00071}, "second": {"900 K": 0.00024}, "third": {"900 K": 0.0001}}, "undoped_carriers_of_each_sign_per_cm3": {"900 K": 1.8e+16}, "fermi_level_below_the_valence_band_top_eV": {"300 K": [-0.14, -0.08, -0.01, 0.08], "600 K": [-0.33, -0.21, -0.09, 0.06], "900 K": [-0.54, -0.37, -0.19, 0.01]}, "conductivity_mass_in_electron_masses": {"300 K": [2.3, 2.3, 2.4, 2.6], "600 K": [2.7, 2.7, 2.7, 3.0], "900 K": [3.3, 3.3, 3.3, 3.6]}, "seebeck_mass_in_electron_masses": {"300 K": [3.9, 3.9, 3.9, 3.4], "600 K": [3.4, 3.4, 3.4, 3.1], "900 K": [3.0, 3.0, 3.0, 2.8]}, "highest_power_factor_over_relaxation_time_1e10_W_per_m_K2_s": {"300 K": 12, "600 K": 22, "900 K": 27}, "doping_at_that_power_factor_per_cm3": {"300 K": 4e+20, "600 K": 8e+20, "900 K": 1e+21}, "seebeck_coefficient_at_that_power_factor_microvolt_per_K": {"300 K": 162, "600 K": 174, "900 K": 186}, "gap_of_these_bands_eV": 1.63}, "ground_state": {"method": "r²SCAN", "program": "dft", "energy_above_hull_meV_per_atom": 28, "magnetic_order": "none"}, "notes_on_the_results": {"notes": ["The bands have a gap of 1.63 eV, against a gap of 1.67 eV without spin–orbit coupling.", "Within 0.3 eV of their top, the valence bands have maxima at a point near k = (0, 0.52, 0.5) (2 valleys, in one spin–orbit branch), at the zone-boundary point k = (0.5, 0.5, −0.5) (one valley, in one spin–orbit branch, 0.02 eV lower), at the zone-boundary point k = (0.5, 0.5, −0.5) (one valley, in one spin–orbit branch, 0.23 eV lower) and at the zone-boundary point k = (0.5, 0.5, −0.5) (2 valleys, in one spin–orbit branch, 0.23 eV lower). Here k is in the reciprocal axes of the conventional cell. Valleys with a barrier of under 15 meV between them count as one. Where the coupling parts the spins, a valley that is named for a point may lie beside it.", "The undoped values hang on the gap, and the coefficient above all on the assumption that electrons and holes have the same relaxation time. At 900 K they hold only for a perfect crystal, since a real one's defects can outnumber so few carriers. At 900 K the coefficient can be tens of μV/K off, since the sums count no state over 18 kT from the Fermi level. At 300 and 600 K the gap is too wide for the sums to give them.", "The values without an axis are for grains of all orientations side by side. In so low a symmetry the axes are the conductivity's principal ones, which are found anew at each doping and temperature. It can conduct under 5% as well along the third as it does at best, so the coefficient there is of little use.", "The highest power factor is sought among the dopings of 10¹⁷ to 10²¹ per cm³ that give the coefficient the carriers' own sign, and leave the Fermi level within 0.5 eV of the gap. At 900 K it is still rising at one of those limits.", "The remaining notes are on the crystal's structure and ground state.", "The crystal lies 28 meV per atom above another structure of this formula, one from our own calculations in space group P-1."]}, "run_times": {"this_property": ["r²SCAN+SOC single point with band energies, 2 runs (14 atoms, 50 k-points): 53 s (bands at 69 k-points) and 61 s (bands at 203 k-points) on 16 vCPUs.", "BoltzTraP2, band interpolation and Boltzmann transport (14 atoms, 22 bands, 232 irreducible k-points): 6 s on 4 vCPUs (AMD EPYC).", "BoltzTraP2, band interpolation and search for valleys (14 atoms, 22 bands, 232 irreducible k-points): 2 s on 4 vCPUs (AMD EPYC).", "Together these used 31 vCPU-minutes."]}}